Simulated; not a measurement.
{"material": "GaN with Li on 12.5% of the cation sites and Zr on 25% of the cation sites, stress-free", "series": ["GaN with 6 Li on cation sites and 12 X on cation sites, in a cell of 48 formula units, stress-free: the element X changes", "GaN with n Li on cation sites and 2n Zr on cation sites, in a cell of 48 formula units, stress-free: the number n changes"], "method": "Plane-wave PAW DFT in our DFT code, with static nuclei, in a neutral periodic cell of 48 formula units, Ga30Zr12Li6N48. Structures were searched with the learned potential PET-MAD, which also proposed the steps, and relaxed on r²SCAN+rVV10's forces at the k-point (¼, ¼, ¼). Values in r²SCAN, PBEsol and LDA are each relaxed again in that functional, on its own lattice, and HSE06's are single points on the r²SCAN+rVV10 structures. Energies, gaps and charges are taken on four k-points that include Γ, after a search for lower electronic states, which also tries spin in the main method, and in the others if the gap is narrow. A gap is between the last filled and the first empty level there, a defect's included. The smooth cutoff is centred at 570 eV, or 510 eV in HSE06. The cell's size and c/a are free, and it keeps its hexagonal or cubic shape. The cations are in one fixed quasi-random arrangement. Coordinations are Hoppe's effective ones, with their weighted bond lengths. The layered structure is the wurtzite's own cell, relaxed with each column's mean buckling held at zero, so it needn't be a minimum. Rock salt and zinc blende have a quasi-random arrangement of their own. Two cells' levels are lined up by the mean electrostatic potential at their N atoms. There is no vibrational, surface or interface energy.", "known_errors": ["The checks against measurements give mean differences, for r²SCAN+rVV10 unless another method is named. Our marks were set beforehand. A value's is in brackets, and changes between compositions or stresses have to be within 50% of their size, with 80% going the right way.", "The lattice constant a, against AlScN and GaScN films: 0.8% off on 13 values (mark 1%); the changes are 31% off; 9 of 9 go the right way. This met our marks.", "The ratio c/a, against AlScN, AlBN, GaScN and ZnMgO films: 0.9% off on 20 values (mark 1.5%); the changes are 33% off; 12 of 12 go the right way. This met our marks.", "The HSE06 gap, against AlScN, AlBN, AlYN and ZnMgO films: 12% off on 13 values (mark 10%); the changes are 39% off; 7 of 8 go the right way. This missed our marks.", "The dopant's share past which rock salt is lower than wurtzite, against where it first appears in films: 33% off on 4 values (mark 25%). This missed our marks. It's 49% against 35 to 40% in AlScN, 37% against 58% in ZnMgO, and 19% against 30% in AlCrN.", "Other dopants weren't checked, nor the effects of vacancies or strain.", "VASP's r²SCAN+rVV10 differs by 1% on 7 energies (of 339 meV per formula unit on average).", "In undoped crystals, on 33 energies (of 350 meV per formula unit on average), the differences from the RPA are 3% for r²SCAN+rVV10, 5% for r²SCAN, 9% for PBEsol, 6% for LDA and 4% for HSE06.", "A doped cell's stress-free phases are searched twice, the second time harder. So a lower form may remain.", "Another quasi-random arrangement of the dopants changed 36 energies between phases by 5% on average, and 27 meV per formula unit at most."], "energy_over_the_wurtzite_phase_meV_per_formula_unit": {"layered hexagonal (held flat)": {"r²SCAN+rVV10": 146.1, "r²SCAN": 154.3, "PBEsol": 129.4, "LDA": 131.6, "HSE06": 146.3, "methods_agree_on_the_sign": "yes"}, "rock salt": {"r²SCAN+rVV10": 278.1, "r²SCAN": 316.9, "PBEsol": 252.3, "LDA": 246.1, "HSE06": 318.7, "methods_agree_on_the_sign": "yes"}, "zinc blende": {"r²SCAN+rVV10": 99.1, "r²SCAN": 97.4, "PBEsol": 93.8, "LDA": 97.2, "HSE06": 106.7, "methods_agree_on_the_sign": "yes"}}, "lowest_of_these": {"r²SCAN+rVV10": "wurtzite", "r²SCAN": "wurtzite", "PBEsol": "wurtzite", "LDA": "wurtzite", "HSE06": "wurtzite"}, "changes": {"from": "GaN, stress-free", "the layered hexagonal (held flat) phase's energy over the wurtzite phase's, in meV per formula unit": {"r²SCAN+rVV10": -344.1, "r²SCAN": -341.1, "PBEsol": -338.7, "LDA": -355.4, "HSE06": -343.4, "methods_agree_on_the_sign": "yes"}, "the rock salt phase's energy over the wurtzite phase's, in meV per formula unit": {"r²SCAN+rVV10": -613.2, "r²SCAN": -630.2, "PBEsol": -608.2, "LDA": -634.5, "HSE06": -636.4, "methods_agree_on_the_sign": "yes"}, "the zinc blende phase's energy over the wurtzite phase's, in meV per formula unit": {"r²SCAN+rVV10": 85.4, "r²SCAN": 83.4, "PBEsol": 82.2, "LDA": 86.4, "HSE06": 87.8, "methods_agree_on_the_sign": "yes"}, "the wurtzite phase's gap, in eV": {"r²SCAN+rVV10": -0.37, "r²SCAN": -0.36, "PBEsol": -0.29, "LDA": -0.52, "HSE06": -0.54, "methods_agree_on_the_sign": "yes"}, "the wurtzite phase's last filled and first empty levels, in eV": {"HSE06": [0.15, -0.39]}}, "phases": {"wurtzite": {"search": "PET-MAD relaxed 51 starts, of which 51 kept this phase, and r²SCAN+rVV10 refined 2.", "r²SCAN+rVV10": {"a_A": 3.33, "c_A": 5.112, "c_over_a": 1.535, "mean_u": 0.3944, "least_and_most_buckling_of_a_column_A": [0.36, 0.64], "volume_per_cation_site_A3": 24.54, "by_element": {"Ga": {"coordination": 3.9, "bond_A": 1.958, "bader_charge_e": 1.64}, "Li": {"coordination": 3.8, "bond_A": 2.087, "bader_charge_e": 0.88}, "Zr": {"coordination": 4.0, "bond_A": 2.065, "bader_charge_e": 2.29}, "N": {"coordination": 3.8, "bond_A": 1.994, "bader_charge_e": -1.71}}}, "r²SCAN": {"a_A": 3.335, "c_A": 5.139}, "PBEsol": {"a_A": 3.332, "c_A": 5.105}, "LDA": {"a_A": 3.305, "c_A": 5.048}, "gap_eV": {"r²SCAN+rVV10": 2.0, "r²SCAN": 2.0, "PBEsol": 1.6, "LDA": 1.61, "HSE06": 2.72}}, "layered hexagonal (held flat)": {"r²SCAN+rVV10": {"a_A": 3.453, "c_A": 4.609, "c_over_a": 1.335, "mean_u": 0.5, "least_and_most_buckling_of_a_column_A": [0.0, 0.0], "volume_per_cation_site_A3": 23.79, "by_element": {"Ga": {"coordination": 3.8, "bond_A": 1.983, "bader_charge_e": 1.67}, "Li": {"coordination": 4.3, "bond_A": 2.141, "bader_charge_e": 0.88}, "Zr": {"coordination": 4.5, "bond_A": 2.101, "bader_charge_e": 2.32}, "N": {"coordination": 4.0, "bond_A": 2.027, "bader_charge_e": -1.73}}}, "r²SCAN": {"a_A": 3.456, "c_A": 4.636}, "PBEsol": {"a_A": 3.457, "c_A": 4.597}, "LDA": {"a_A": 3.428, "c_A": 4.554}, "gap_eV": {"r²SCAN+rVV10": 1.8, "r²SCAN": 1.82, "PBEsol": 1.4, "LDA": 1.49, "HSE06": 2.55}, "last_filled_and_first_empty_levels'_shifts_from_the_wurtzite_phase_eV": {"HSE06": [0.21, 0.04]}}, "rock salt": {"search": "PET-MAD relaxed 67 starts, of which 67 kept this phase, and r²SCAN+rVV10 refined 6.", "r²SCAN+rVV10": {"a_A": 4.404, "volume_per_cation_site_A3": 21.35, "by_element": {"Ga": {"coordination": 4.6, "bond_A": 2.042, "bader_charge_e": 1.67}, "Li": {"coordination": 5.1, "bond_A": 2.237, "bader_charge_e": 0.89}, "Zr": {"coordination": 5.8, "bond_A": 2.2, "bader_charge_e": 2.39}, "N": {"coordination": 4.8, "bond_A": 2.103, "bader_charge_e": -1.75}}}, "r²SCAN": {"a_A": 4.43}, "PBEsol": {"a_A": 4.403}, "LDA": {"a_A": 4.366}, "gap_eV": {"r²SCAN+rVV10": 1.83, "r²SCAN": 1.9, "PBEsol": 1.47, "LDA": 1.45, "HSE06": 2.49}, "last_filled_and_first_empty_levels'_shifts_from_the_wurtzite_phase_eV": {"HSE06": [-0.19, -0.42]}}, "zinc blende": {"search": "PET-MAD relaxed 51 starts, of which 50 kept this phase, and r²SCAN+rVV10 refined 2.", "r²SCAN+rVV10": {"a_A": 4.628, "volume_per_cation_site_A3": 24.78, "by_element": {"Ga": {"coordination": 3.8, "bond_A": 1.953, "bader_charge_e": 1.61}, "Li": {"coordination": 3.7, "bond_A": 2.058, "bader_charge_e": 0.88}, "Zr": {"coordination": 3.9, "bond_A": 2.061, "bader_charge_e": 2.26}, "N": {"coordination": 3.9, "bond_A": 1.994, "bader_charge_e": -1.69}}}, "r²SCAN": {"a_A": 4.639}, "PBEsol": {"a_A": 4.629}, "LDA": {"a_A": 4.586}, "gap_eV": {"r²SCAN+rVV10": 1.27, "r²SCAN": 1.3, "PBEsol": 0.95, "LDA": 0.95, "HSE06": 1.93}, "last_filled_and_first_empty_levels'_shifts_from_the_wurtzite_phase_eV": {"HSE06": [0.57, -0.23]}}}, "r²SCAN+rVV10_structure_of_the_wurtzite_phase": {"cell_A": [[9.989, 0.0, 0.0], [0.0, 11.534, 0.0], [0.0, 0.0, 10.224]], "fractional_positions": {"Ga": "0.0000 0.0101 0.0144; 0.1648 0.2426 0.0002; 0.9964 0.0050 0.4978; 0.1514 0.2483 0.5088; 0.9997 0.1673 0.7499; 0.1672 0.4085 0.7484; 0.0069 0.6796 0.2631; 0.1550 0.9135 0.2534; 0.9922 0.5023 0.5099; 0.0018 0.6721 0.7370; 0.1589 0.9175 0.7452; 0.3307 0.1666 0.2568; 0.5049 0.4118 0.2607; 0.5051 0.2475 0.5076; 0.3385 0.5036 0.0174; 0.5019 0.7387 0.0312; 0.5031 0.9217 0.2500; 0.5009 0.9046 0.7451; 0.8355 0.2463 0.0066; 0.6711 0.1643 0.2602; 0.6742 0.0024 0.5072; 0.8384 0.2450 0.5052; 0.6723 0.1653 0.7449; 0.8291 0.4113 0.7471; 0.6586 0.5025 0.0039; 0.8396 0.9170 0.2591; 0.6771 0.5030 0.5040; 0.8368 0.7459 0.4997; 0.6680 0.6737 0.7483; 0.8412 0.9172 0.7429", "Li": "0.9981 0.1590 0.2569; 0.1650 0.7514 0.5133; 0.3287 0.1697 0.7468; 0.3273 0.6792 0.2468; 0.3384 0.6712 0.7347; 0.6700 0.6661 0.2532", "Zr": "0.1588 0.4065 0.2368; 0.9954 0.4919 0.9741; 0.1749 0.7489 0.9727; 0.3333 0.0019 0.9921; 0.5006 0.2547 0.0006; 0.3275 0.0053 0.5056; 0.4978 0.4218 0.7367; 0.3243 0.5021 0.4805; 0.5093 0.7492 0.4689; 0.6715 0.9975 0.9940; 0.8256 0.4183 0.2510; 0.8319 0.7503 0.0093", "N": "0.9958 0.9952 0.1967; 0.1740 0.2389 0.1874; 0.9953 0.1663 0.4519; 0.1418 0.4112 0.4394; 0.9986 0.0038 0.6925; 0.1542 0.2522 0.6965; 0.9971 0.1703 0.9440; 0.1798 0.4105 0.9525; 0.9925 0.5098 0.1766; 0.1521 0.7582 0.1786; 0.9949 0.6591 0.4503; 0.1579 0.9270 0.4425; 0.9974 0.4983 0.7094; 0.1621 0.7544 0.7374; 0.9929 0.6620 0.9378; 0.1562 0.9324 0.9433; 0.3341 0.0033 0.1996; 0.5022 0.2443 0.2044; 0.3306 0.1840 0.4488; 0.5148 0.4135 0.4557; 0.3345 0.9892 0.7063; 0.5137 0.2490 0.6991; 0.3321 0.1727 0.9477; 0.4956 0.4257 0.9432; 0.3394 0.4835 0.2112; 0.5073 0.7629 0.2149; 0.3336 0.6675 0.4483; 0.5090 0.9355 0.4424; 0.3191 0.4896 0.6825; 0.5193 0.7534 0.6781; 0.3492 0.6585 0.9622; 0.5040 0.9019 0.9429; 0.6713 0.0038 0.1956; 0.8209 0.2501 0.1921; 0.6699 0.1662 0.4504; 0.8333 0.4113 0.4555; 0.6701 0.9993 0.7023; 0.8327 0.2490 0.6973; 0.6734 0.1690 0.9397; 0.8143 0.4077 0.9429; 0.6539 0.4920 0.1895; 0.8419 0.7547 0.2022; 0.6823 0.6572 0.4476; 0.8319 0.9155 0.4498; 0.6789 0.5075 0.6960; 0.8359 0.7525 0.6971; 0.6606 0.6617 0.9453; 0.8467 0.9211 0.9380"}}, "run_times": ["one phase's search with PET-MAD, and its r²SCAN+rVV10 relaxations in our DFT code, 6 runs (96 atoms): 111 to 513 s each on 8 vCPUs (AMD EPYC, AMD EPYC 9755).", "one route's r²SCAN+rVV10 relaxations and elastic bands in our DFT code, with starts and steps from PET-MAD (96 atoms): 864 s on 8 vCPUs (AMD EPYC 9755).", "r²SCAN+rVV10 single points in our DFT code, with a search for lower electronic states and Bader charges (96 atoms): 950 s on 8 vCPUs (AMD EPYC 9755).", "the phases, bands and saddle relaxed again in r²SCAN, in our DFT code, with steps from PET-MAD (96 atoms): 726 s on 8 vCPUs (AMD EPYC 9755).", "r²SCAN single points in our DFT code, with a search for lower electronic states (96 atoms): 451 s on 8 vCPUs (AMD EPYC 9755).", "the phases, bands and saddle relaxed again in PBEsol, in our DFT code, with steps from PET-MAD (96 atoms): 689 s on 8 vCPUs (AMD EPYC 9755).", "PBEsol single points in our DFT code, with a search for lower electronic states (96 atoms): 110 s on 8 vCPUs (AMD EPYC 9755).", "the phases, bands and saddle relaxed again in LDA, in our DFT code, with steps from PET-MAD (96 atoms): 732 s on 8 vCPUs (AMD EPYC 9755).", "LDA single points in our DFT code, with a search for lower electronic states (96 atoms): 110 s on 8 vCPUs (AMD EPYC 9755).", "HSE06 single points in our DFT code, with a search for lower electronic states (96 atoms): 64 s on one H100."]}